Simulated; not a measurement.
{"formula": "La3Zn2Al", "space_group": "P4/mmm", "property": "magnetic ground state among collinear orders", "method": {"name": "r²SCAN", "program": "dft", "known_error": "On metals with no moment on V to Ni or in an f shell in our tests, it told rightly whether a magnet has a net moment or is an antiferromagnet in 4 of 7, gave moments to 7 of 18 that have no magnetic order, and made weak magnets' moments several times too large. Its competing phases and elements may have used any of our builds. Put on one zero, their energies agreed within 0.13 meV per atom in nine of ten, but about one magnetic run in fifty ended in another state."}, "notes": ["The moments are spins alone, and a site's is that within a sphere whose radius is about 0.4 of its atom's shortest bond.", "A label such as La1 counts that element's sites, in the structure's order.", "The polarisation is averaged over about 0.1 eV."], "caution": "Some of these results are doubtful; see the notes after them.", "values": {"magnetic_order": "ferromagnetic", "kind_of_order_is_decided_in_this_method": false, "net_moment_μB_per_formula_unit": 0.36, "magnetisation_T": 0.026, "site_moments_μB": {"La1": 0.11}, "spin_polarisation_at_fermi_level_percent": 9, "list_of_orders": [{"order": "parallel spins", "energy_meV_per_magnetic_atom": 0}, {"order": "no moments", "energy_meV_per_magnetic_atom": 4.4}]}, "structure": {"cell": {"a": 3.735, "c": 11.549}, "sites": [["La", "1a", 0, 0, 0], ["La", "2g", 0, 0, 0.3294], ["Zn", "2h", 0.5, 0.5, 0.1624], ["Al", "1d", 0.5, 0.5, 0.5]], "relaxed_in": "r²SCAN", "starting_structure": "a calculated one from the Alexandria database"}, "ground_state": {"method": "r²SCAN", "program": "dft", "energy_above_hull_meV_per_atom": 31}, "notes_on_the_results": {"notes": ["By their coarse meshes of k-points, the list's energies can be several meV off.", "The magnetic order is undecided, since a rougher run with opposed spins, which are slight within the atomic spheres, ended near or below parallel spins and wasn't followed up. The values are for the lowest of the other states. DFT often gives a metal weak moments that the real one lacks, so this one's may not be real.", "No state is clearly lower than this one, of those found from six collinear starts. The list's distances and energies, per magnetic atom, are from rougher runs with fewer k-points, on the structure relaxed from parallel spins. With the full k-points, and relaxed only where that promised a gain, the best other state lies 6.0 meV per magnetic atom higher. One rougher run, whose opposed spins are slight within the atomic spheres, ended 0.6 meV per magnetic atom below parallel spins, and isn't counted among the other states. So parallel spins may lead by less or not at all. The atoms that count as magnetic here are 1/3 of the La."]}}